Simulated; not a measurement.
{"formula": "CoCr2O4", "space_group": "Fd-3m", "property": "lattice thermal conductivity", "of": {"temperature_K": 300}, "method": {"name": "the phonons' Boltzmann equation with three-phonon, four-phonon and isotope scattering but none by spins, and wave-like tunnelling between branches, on forces from r²SCAN+U", "program": "The DFT code, phono3py 4.13 and FourPhonon 1.3, with our own scripts for the force constants", "known_error": "In our test of r²SCAN near 300 K on 44 crystals that are bonded in three dimensions, it lay typically 13% above single crystals' measured values and 50% above polycrystals', and one in ten was off by a factor of 2. None of those was a metal or a magnet, or held hydrogen."}, "notes": ["The crystal is taken as perfectly ordered, and any mixing of its elements on one kind of site, as in a solid solution, would usually lower the conductivity, and greatly if their masses differ widely.", "The conductivity is a mean over directions, for the perfect lattice as it is at 0 K, whether or not that survives to this temperature.", "The force constants were fitted to the forces in 44 randomly displaced supercells, with Born charges found by perturbation theory with PBEsol+U, on the crystal as relaxed in that, with a U of 3.32 eV on Co and 2.8 eV on Cr.", "The forces are those of the ferrimagnetic state that was calculated, at 0 K. Heat that the spins carry is left out, and so is their scattering of phonons. That scattering would lower the lattice's part, above all where the spins are disordered. In our test at 300 K, MnF₂, MnO and MnTe, and NiO and Fe₂O₃ with a U, came out at 0.7 to 1.4 times their measured conductivities, but Cr₂O₃ at 3.4 times.", "The strongest bonds set the cubic forces' share, which says little of a loosely held atom.", "The carriers' medians are weighted by the heat that each mode carries, and that of the free path needn't be the product of the other two. These medians follow whichever modes still carry the heat, so more scattering can raise them.", "Branches are counted from the lowest at each wavevector.", "The phonons' mesh has 729 wavevectors, and a listed mode's share of the heat is that of all its equivalent wavevectors together. The modes nearest Γ also stand for the longer waves that the mesh misses, so their shares, and those of the lowest frequencies, depend on the mesh.", "Tunnelling between branches is in the conductivity, and is left out of the shares of the heat and of the medians.", "The grains' walls are taken to scatter every phonon.", "The heat capacity and the diffusivity too are the vibrations' alone.", "Wavevectors q are in the reciprocal axes of the conventional cell.", "The remaining notes are on the crystal's structure and ground state.", "In our tests on oxides, the gap in r²SCAN with a U missed measured ones by 0.5 eV on average, and was about as often too wide as too narrow.", "r²SCAN+U can choose the wrong magnetic order, or give one to a crystal that really has none."], "values": {"conductivity_W_per_m_K": 54, "isotopically_pure_conductivity_W_per_m_K": 54, "conductivity_in_100_nm_grains_W_per_m_K": 21, "frequency_below_which_heat_is_carried_in_100_nm_grains_cm-1": {"50%": 134, "90%": 291}, "percent_of_heat_by_the_lowest_three_branches_in_100_nm_grains": 63, "lattice_thermal_diffusivity_mm2_per_s": 19, "isochoric_heat_capacity_MJ_per_m3_K": 2.88, "heat_carriers": {"median_free_path_nm": 200, "median_speed_km_per_s": 4.0, "median_lifetime_ps": 42, "percent_of_heat_capacity_that_carries_half_the_heat": 1.2}, "frequency_below_which_heat_is_carried_cm-1": {"50%": 86, "90%": 240}, "percent_of_heat_by_frequency_cm-1": {"0 to 50": 15, "50 to 100": 42, "100 to 150": 24, "150 to 200": 5, "200 to 250": 6, "250 to 300": 4, "over 300": 4}, "percent_of_heat_by_branch": {"1": 27, "2": 33, "3": 24, "4": 1, "5": 1, "6": 0, "7 to 42": 14}, "modes_that_carry_the_most_heat": [{"branch": 3, "at": "q = (1/9, 1/9, 1/9)", "equivalent_wavevectors": 8, "frequency_cm-1": 61, "speed_km_per_s": 7.9, "lifetime_ps": 120, "percent_of_heat": 7.9}, {"branch": 2, "at": "q = (1/3, 1/9, 1/9)", "equivalent_wavevectors": 24, "frequency_cm-1": 61, "speed_km_per_s": 4.1, "lifetime_ps": 110, "percent_of_heat": 4.0}, {"branch": 1, "at": "q = (1/3, 1/9, 1/9)", "equivalent_wavevectors": 24, "frequency_cm-1": 59, "speed_km_per_s": 4.3, "lifetime_ps": 87, "percent_of_heat": 3.6}, {"branch": 2, "at": "q = (1/9, 1/9, 1/9)", "equivalent_wavevectors": 8, "frequency_cm-1": 29, "speed_km_per_s": 3.7, "lifetime_ps": 240, "percent_of_heat": 3.5}, {"branch": 1, "at": "q = (1/9, 1/9, 1/9)", "equivalent_wavevectors": 8, "frequency_cm-1": 29, "speed_km_per_s": 3.7, "lifetime_ps": 240, "percent_of_heat": 3.5}, {"branch": 3, "at": "q = (2/9, 0, 0)", "equivalent_wavevectors": 6, "frequency_cm-1": 65, "speed_km_per_s": 7.2, "lifetime_ps": 89, "percent_of_heat": 3.5}, {"branch": 2, "at": "q = (2/9, 0, 0)", "equivalent_wavevectors": 6, "frequency_cm-1": 39, "speed_km_per_s": 4.4, "lifetime_ps": 240, "percent_of_heat": 3.3}, {"branch": 1, "at": "q = (2/9, 0, 0)", "equivalent_wavevectors": 6, "frequency_cm-1": 39, "speed_km_per_s": 4.4, "lifetime_ps": 240, "percent_of_heat": 3.3}], "heat_capacity_weighted_anharmonic_linewidth_percent_of_frequency": 0.44, "cubic_forces_at_classical_thermal_displacements_percent_of_harmonic": 14, "four_phonon_percent_of_heat_carrying_phonons_scattering": 4, "tunnelling_percent_of_conductivity": 1}, "structure": {"origin_choice": 2, "cell": {"a": 8.351}, "sites": [["Co", "8a", 0.125, 0.125, 0.125], ["Cr", "16d", 0.5, 0.5, 0.5], ["O", "32e", 0.2619, 0.2619, 0.2619]], "relaxed_in": "r²SCAN+U (U = 2.3 eV on Co and 1 eV on Cr)", "starting_structure": "a measured one from the Crystallography Open Database"}, "ground_state": {"method": "r²SCAN+U", "program": "dft", "energy_above_hull_meV_per_atom": 0, "magnetic_order": "ferrimagnetic"}, "notes_on_the_results": {"notes": ["The conductivity would be 4% higher without four-phonon scattering, and unchanged in the relaxation-time approximation.", "Our own correction for the longest sound waves, which phono3py's mesh samples poorly, gives 13% of the conductivity.", "Tunnelling isn't calculated again for the mean values without four-phonon scattering, with one isotope of each element and in grains, but is held at 0.66 W/(m K).", "By the fitted force constants, the lowest optical mode at Γ is 197 cm⁻¹, with 94% of its kinetic energy on Co; and the lowest mode of the waves that double the cell, at L, is 109 cm⁻¹, moving the atoms mostly across the wavevector, with 50% of its kinetic energy on Cr, 28% on O and 22% on Co.", "A separate calculation of its harmonic spectrum, by frozen waves, found no imaginary mode at its own wavevectors."]}, "run_times": {"this_property": ["Drawing of randomly displaced supercells: 1 s on 4 vCPUs (AMD EPYC).", "r²SCAN+U single point, 48 runs (spin-polarised): from 17 s (56 atoms, 6 k-points) to 98 s (70 atoms, 12 k-points) on 16 vCPUs (AMD EPYC), summing to 29 min.", "PBEsol+U single point, 5 runs (14 atoms, spin-polarised): from 8 s (4×4×4 k-mesh) to 15 s (7×7×7 k-mesh) on 4 vCPUs (AMD EPYC), summing to 49 s.", "PBEsol+U search for the lowest filling of the orbitals, 2 runs (14 atoms, 16 k-points, spin-polarised, light settings): 5 to 11 s each on 4 vCPUs (AMD EPYC).", "PBEsol+U relaxation (14 atoms, 4×4×4 k-mesh, spin-polarised, 5 steps): 14 s on 4 vCPUs (AMD EPYC).", "PBEsol+U single point with band energies, 4 runs (14 atoms, 7×7×7 k-mesh, spin-polarised): from 10 s to 31 s (both of those: bands at 21 k-points) on 4 vCPUs (AMD EPYC), summing to 80 s.", "PBEsol+U DFPT permittivity and Born charges with their ground state (14 atoms, 5×5×5 k-mesh, spin-polarised): 37 s on 16 vCPUs (AMD EPYC).", "phono3py and FourPhonon, phonon Boltzmann transport with three-phonon scattering and randomly sampled four-phonon processes, after a fit of force constants to given forces (14 atoms, 729 three-phonon q-points): 95 s on 16 vCPUs (AMD EPYC).", "Together these used 8.5 vCPU-hours."]}}